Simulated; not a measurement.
{"formula": "Na3Cr2ZrS6", "space_group": "C2/m", "property": "Bader charges", "method": {"name": "r²SCAN, with Bader's analysis of the density", "program": "our DFT code", "known_error": "In our tests on over 100 crystals, our DFT code's and VASP's mean charges of an element differed by 0.01 e in the median, and by about 0.3 e at most, in perchlorates, where our DFT code's match a calculation with all the electrons."}, "notes": ["A Bader charge is not an oxidation state: in a salt it's usually smaller, and in an alloy it also counts how the atoms share the space.", "Our own script averages the atoms' charges, and gives any maximum of the density on a bond between two like atoms of a non-metal or metalloid to those atoms.", "Electrons between the atoms, as in an electride, count as an atom's unless the density has a maximum there.", "The remaining notes are on the crystal's structure and ground state.", "Without a U, r²SCAN can turn an insulating sulfide or selenide with moments into a metal, as r²SCAN did GaV₄S₈ in our tests, though most such metals had no gap in HSE06 either.", "r²SCAN can give a metal moments that are too large, or that the real one lacks, and can choose the wrong order.", "r²SCAN puts the magnetic metals Cr, Fe and Co too low in energy beside many of their compounds, so this crystal's energy above the hull may be too high."], "values": {"mean_charges_e": {"Na": 0.86, "Cr": 1.36, "Zr": 2.2, "S": -1.25}, "mean_basin_volumes_Å3": {"Na": 8.9, "Cr": 10.5, "Zr": 12.4, "S": 28.0}}, "structure": {"cell": {"a": 6.308, "b": 11.047, "c": 6.868, "beta": 107.43}, "sites": [["Na", "2a", 0, 0, 0], ["Na", "4g", 0, 0.3348, 0], ["Cr", "4h", 0, 0.1689, 0.5], ["Zr", "2d", 0, 0.5, 0.5], ["S", "4i", 0.229, 0, 0.7101], ["S", "8j", 0.2463, 0.3301, 0.7113]], "relaxed_in": "r²SCAN", "starting_structure": "a calculated one from the Alexandria database"}, "ground_state": {"method": "r²SCAN", "program": "our DFT code", "energy_above_hull_meV_per_atom": 34, "magnetic_order": "antiferromagnetic"}, "notes_on_the_results": {"notes": ["The remaining notes are on the crystal's structure and ground state.", "The ground state's Fermi level lies about 0.2 eV above a gap of about 1.5 eV, with 2 electrons between them for every 24 atoms."]}, "run_times": {"this_property": ["Our DFT code, r²SCAN single point with Bader charges (24 atoms, 224 k-points, spin-polarised): 2.5 min on 16 vCPUs (Intel Xeon)."]}}